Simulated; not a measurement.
{"formula": "MgIn2O4", "space_group": "P4_122", "property": "band gap", "method": {"name": "HSE06, without phonons or spin–orbit coupling, but for the values that name the coupling", "program": "dft", "known_error": "In our tests on 31 oxides and halides of Zn, Cd, Ga, In, Ge, Sn or Sb, HSE06's gap was nearly always narrower than the measured one, by 0.55 eV on average."}, "values": {"band_gap_eV": 3.05, "gap_type": "indirect, but nearly direct", "valence_top_at": "X", "conduction_bottom_at": "Γ", "least_direct_gap_eV": 3.07, "least_direct_gap_at": "Γ", "band_gap_with_spin_orbit_eV": 3.05}, "structure": {"cell": {"a": 6.278, "c": 8.883}, "sites": [["Mg", "4a", 0, 0.2371, 0], ["In", "4b", 0.5, 0.2374, 0], ["In", "4c", 0.2485, 0.2485, 0.375], ["O", "8d", 0.0137, 0.2434, 0.7644], ["O", "8d", 0.2447, 0.4752, 0.9946]], "relaxed_in": "r²SCAN", "starting_structure": "a calculated one from the Open Quantum Materials Database"}, "ground_state": {"method": "r²SCAN", "program": "dft", "energy_above_hull_meV_per_atom": 27, "band_gap_eV": 2.1, "magnetic_order": "none"}, "notes_on_the_results": {"notes": ["Spin–orbit coupling doesn't change the gap in r²SCAN on this structure, and so is taken not to change HSE06's."]}, "run_times": {"this_property": ["HSE06 single point (28 atoms, 32 k-points): 32 s on 16 vCPUs (AMD EPYC).", "r²SCAN+SOC single point with band energies (28 atoms, 36 k-points, with a search for the band edges over many further k-points): 91 s on 16 vCPUs (AMD EPYC).", "Together these used 33 vCPU-minutes.", "Of these, the runs added for a study of the band edges with spin–orbit coupling (methods run: r²SCAN+SOC) used 24 vCPU-minutes.", "A calculation may also rest on runs that weren't added for it."]}}